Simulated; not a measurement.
{"formula": "Ni4IrCu3", "space_group": "P2/c", "property": "electric field gradients and quadrupole couplings", "method": {"name": "r²SCAN", "program": "our DFT code", "known_error": "These runs use our DFT code's usual PAW data, as the ground state did."}, "notes": ["The gradients are for atoms at rest. Vzz is the tensor's principal value of largest size. A coupling is the size of eQVzz/h, for the isotope's tabulated quadrupole moment Q (Stone, IAEA, INDC(NDS)-0833, 2021). A site's number counts its element's sites in the structure's order.", "Spin–orbit coupling is left out, which can move the gradients at and beside Ir. In our tests it moved some heavy elements' by next to nothing, and Bi's in Bi₂Se₃ by over half.", "The gradients are those of the magnetic state, whose order, uneven filling of the orbitals or slight distortion can give a site a gradient or an asymmetry that the structure's symmetry forbids. Where it makes a site's atoms differ, the largest is given. An NQR line leaves out the hyperfine field of that order, which would split it.", "The remaining notes are on the crystal's structure and ground state.", "r²SCAN can give a metal moments that are too large, or that the real one lacks, and can choose the wrong order."], "caution": "Some of these results are doubtful; see the notes after them.", "structure": {"cell": {"a": 4.375, "b": 5.063, "c": 8.383, "beta": 100.18}, "sites": [["Ni", "2e", 0, 0.1303, 0.25], ["Ni", "2f", 0.5, 0.8803, 0.25], ["Ni", "4g", 0.2497, 0.118, 0.9969], ["Ir", "2e", 0, 0.6359, 0.25], ["Cu", "2f", 0.5, 0.3676, 0.25], ["Cu", "4g", 0.2542, 0.3728, 0.4996]], "relaxed_in": "r²SCAN", "starting_structure": "a calculated one from the Alexandria database"}, "values": {"sites": {"Ni1": {"Vzz_1e21_V_per_m2": 2.0, "asymmetry": 0.54, "isotope": "61Ni", "quadrupole_coupling_size_MHz": 7.82, "highest_NQR_line_MHz": 4.1}, "Ni2": {"Vzz_1e21_V_per_m2": 1.93, "asymmetry": 0.46, "isotope": "61Ni", "quadrupole_coupling_size_MHz": 7.54, "highest_NQR_line_MHz": 3.9}, "Ni3": {"Vzz_1e21_V_per_m2": -1.43, "asymmetry": 0.61, "isotope": "61Ni", "quadrupole_coupling_size_MHz": 5.59, "highest_NQR_line_MHz": 2.96}, "Ir": {"Vzz_1e21_V_per_m2": -0.52, "asymmetry": 0.71, "Vzz_axis": "at 35° to its shortest bond (to Ni)", "isotope": "191Ir", "quadrupole_coupling_size_MHz": 10.3, "highest_NQR_line_MHz": 5.57}, "Cu1": {"Vzz_1e21_V_per_m2": -1.25, "asymmetry": 0.67, "isotope": "63Cu", "quadrupole_coupling_size_MHz": 6.67, "highest_NQR_line_MHz": 3.58}, "Cu2": {"Vzz_1e21_V_per_m2": -0.87, "asymmetry": 0.49, "isotope": "63Cu", "quadrupole_coupling_size_MHz": 4.65, "highest_NQR_line_MHz": 2.42}}}, "ground_state": {"method": "r²SCAN", "program": "our DFT code", "energy_above_hull_meV_per_atom": 69, "magnetic_order": "ferromagnetic"}, "notes_on_the_results": {"notes": ["At Ir, a coarser mesh of k-points changes the gradient by 20%.", "By Löwdin's projections in our DFT code, Ir's d orbitals hold 8.21 electrons, and dxy + dx²−y² − (dxz + dyz)/2 − dz² is −0.01, with z along the axis of Vzz. These counts move charge from anions to cations, so they compare only between sites with like neighbours, and to about 0.03 electron. A positive imbalance makes Vzz more positive, but uneven p orbitals, which aren't counted, often outweigh it.", "The gradient at Ir is less sure than the known error says.", "The gradient at Ni1, Ni2 and Ni3 is less sure than the known error says. In our repeats of gradients over 0.3 × 10²¹ V/m² that passed our other checks, our DFT code's and VASP's sizes differed by over a quarter at 17 of 48 sites of Ni, against 4% of the sites of most other elements.", "At Ni1, Ni2, Ni3, Cu1 and Cu2, a coarser mesh of k-points may change the gradient by up to a quarter, or by 0.04 × 10²¹ V/m² where it is small."]}, "run_times": {"this_property": ["Our DFT code, r²SCAN single point with electric field gradients (16 atoms, 1,056 k-points, spin-polarised): 4.7 min on 16 vCPUs (Intel Xeon).", "Our DFT code, r²SCAN single point with electric field gradients on a coarser k-mesh as a check (16 atoms, 504 k-points, spin-polarised): 2.6 min on 16 vCPUs (Intel Xeon).", "Our DFT code, r²SCAN single point (16 atoms, 528 k-points, spin-polarised): 3.5 min on 16 vCPUs (Intel Xeon).", "Together these used 2.9 vCPU-hours."]}}